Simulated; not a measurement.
{"formula": "MgRhP", "space_group": "Pnma", "property": "Bader charges", "method": {"name": "r²SCAN, with Bader's analysis of the density", "program": "our DFT code", "known_error": "In our tests on over 100 crystals, our DFT code's and VASP's mean charges of an element differed by 0.01 e in the median, and by about 0.3 e at most, in perchlorates, where our DFT code's match a calculation with all the electrons."}, "notes": ["A Bader charge is not an oxidation state: in a salt it's usually smaller, and in an alloy it also counts how the atoms share the space.", "Our own script averages the atoms' charges, and gives any maximum of the density on a bond between two like atoms of a non-metal or metalloid to those atoms.", "Electrons between the atoms, as in an electride, count as an atom's unless the density has a maximum there."], "structure": {"cell": {"a": 6.379, "b": 3.892, "c": 7.123}, "sites": [["Mg", "4c", 0.0189, 0.25, 0.1751], ["Rh", "4c", 0.1535, 0.25, 0.5622], ["P", "4c", 0.2849, 0.25, 0.8758]], "relaxed_in": "r²SCAN", "starting_structure": "a calculated one from the Open Quantum Materials Database"}, "values": {"mean_charges_e": {"Mg": 1.66, "Rh": -0.72, "P": -0.93}, "mean_basin_volumes_Å3": {"Mg": 5.5, "Rh": 19.4, "P": 19.3}}, "ground_state": {"method": "r²SCAN", "program": "our DFT code", "energy_above_hull_meV_per_atom": 31, "magnetic_order": "none"}, "run_times": {"this_property": ["Our DFT code, r²SCAN single point with Bader charges (12 atoms, 540 k-points): 8 s on 16 vCPUs (AMD EPYC)."]}}